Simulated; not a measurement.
{"formula": "Fe2TiO5", "space_group": "P1", "property": "Bader charges", "method": {"name": "r²SCAN+U (U = 2.5 eV on Fe and 1.4 eV on Ti), with Bader's analysis of the density", "program": "our DFT code", "known_error": "In our tests on over 100 crystals, our DFT code's and VASP's mean charges of an element differed by 0.01 e in the median, and by about 0.3 e at most, in perchlorates, where our DFT code's match a calculation with all the electrons."}, "notes": ["Sites are numbered by element in the order of the structure's list, and are given only where an element's atoms differ by 0.05 e or more.", "A Bader charge is not an oxidation state: in a salt it's usually smaller, and in an alloy it also counts how the atoms share the space.", "Our own script averages the atoms' charges, and gives any maximum of the density on a bond between two like atoms of a non-metal or metalloid to those atoms.", "The remaining notes are on the crystal's structure and ground state.", "In our tests on oxides, the gap in r²SCAN with a U missed measured ones by 0.5 eV on average, and was about as often too wide as too narrow.", "r²SCAN+U can choose the wrong magnetic order, or give one to a crystal that really has none."], "values": {"mean_charges_e": {"Fe": 1.93, "Ti": 2.38, "O": -1.25}, "charges_of_unlike_sites_e": {"O1": -1.29, "O2": -1.2, "O3": -1.2, "O4": -1.28, "O5": -1.28, "O6": -1.27, "O7": -1.28, "O8": -1.2, "O9": -1.21, "O10": -1.29, "O11": -1.3, "O12": -1.2, "O13": -1.2, "O14": -1.28, "O15": -1.26, "O16": -1.28, "O17": -1.28, "O18": -1.21, "O19": -1.2, "O20": -1.29}, "mean_basin_volumes_Å3": {"Fe": 8.0, "Ti": 7.0, "O": 13.7}}, "structure": {"cell": {"a": 5.257, "b": 7.445, "c": 10.004, "alpha": 89.92, "beta": 89.84, "gamma": 69.52}, "sites": [["Fe", "1a", 0, 0, 0], ["Fe", "1a", 0.0124, 0.3361, 0.1854], ["Fe", "1a", 0.0046, 1.0028, 0.3667], ["Fe", "1a", 0.0892, 0.3644, 0.8727], ["Fe", "1a", 0.5, 0.5021, 0.367], ["Fe", "1a", 0.518, 0.8389, 0.1834], ["Fe", "1a", 0.574, 0.5273, 0.6876], ["Fe", "1a", 0.5897, 0.8642, 0.8742], ["Ti", "1a", 0.0756, 0.0268, 0.6883], ["Ti", "1a", 0.0949, 0.3677, 0.4966], ["Ti", "1a", 0.4982, 0.4996, 0.9972], ["Ti", "1a", 0.594, 0.8651, 0.4953], ["O", "1a", 0.1574, 0.0494, 0.1849], ["O", "1a", 0.2176, 0.4096, 0.3215], ["O", "1a", 0.233, 0.4084, 0.0524], ["O", "1a", 0.2574, 0.0872, 0.8553], ["O", "1a", 0.2688, 0.0908, 0.5105], ["O", "1a", 0.3331, 0.772, 0.0053], ["O", "1a", 0.3419, 0.7806, 0.3713], ["O", "1a", 0.3651, 0.454, 0.5505], ["O", "1a", 0.3689, 0.4577, 0.8213], ["O", "1a", 0.424, 0.8175, 0.6775], ["O", "1a", 0.6498, 0.5503, 0.1823], ["O", "1a", 0.7247, 0.9058, 0.3232], ["O", "1a", 0.7211, 0.9084, 0.0505], ["O", "1a", 0.7553, 0.585, 0.8578], ["O", "1a", 0.7727, 0.5926, 0.5143], ["O", "1a", 0.8307, 0.2818, 0.0064], ["O", "1a", 0.8384, 0.2823, 0.3678], ["O", "1a", 0.8636, 0.9593, 0.5532], ["O", "1a", 0.8718, 0.9573, 0.8132], ["O", "1a", 0.9373, 0.306, 0.678]], "relaxed_in": "r²SCAN+U (U = 2.5 eV on Fe and 1.4 eV on Ti)", "starting_structure": "a calculated one from the Materials Project"}, "ground_state": {"method": "r²SCAN+U", "program": "our DFT code", "energy_above_hull_meV_per_atom": 25, "magnetic_order": "ferrimagnetic"}, "notes_on_the_results": {"notes": ["The remaining notes are on the crystal's structure and ground state.", "Another structure of this formula, one from the Materials Project in space group Cmc2_1, lies 6 meV per atom below the crystal."]}, "run_times": {"this_property": ["Our DFT code, r²SCAN+U single point with Bader charges (32 atoms, 112 k-points, spin-polarised): 5.8 min on 16 vCPUs (Intel Xeon)."]}}